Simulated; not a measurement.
{"formula": "YAuSnTe3", "space_group": "P2_1/m", "property": "effective masses", "method": {"name": "r²SCAN+rVV10 without spin–orbit coupling or phonons, as the bare bands' conductivity masses, averaged over each edge's carriers at 300 K", "program": "Our DFT code and BoltzTraP2 26.3.1", "known_error": "In our tests against HSE06 with spin–orbit coupling, r²SCAN's mean masses were 8% off for the electrons of 12 semiconductors and 13% off for the holes of nine, which were mostly too light."}, "notes": ["A carrier's mass is the harmonic mean over directions.", "The distance to the next band is the least at one k-point, among the states within 0.1 eV of the edge.", "Spin–orbit coupling on its heavy atoms can change the masses markedly.", "Coordinates of k are in the reciprocal axes of the conventional cell.", "The remaining notes are on the crystal's structure and ground state.", "Without spin–orbit coupling, a narrow gap in r²SCAN+rVV10 of a compound of Sb, Te, Hg or Tl can be too wide as well as too narrow."], "caution": "Some of these results are doubtful; see the notes after them.", "values": {"electron_mass_mₑ": 0.39, "electron_masses_by_direction_mₑ": {"at 19° from a": 0.24, "along b": 0.36, "at 19° from the normal to the ab plane": 1.7}, "electron_density_of_states_mass_mₑ": 0.8, "effective_density_of_conduction_states_at_300_K_per_cm3": 1.8e+19, "conduction_bottom_at": "near k = (0.1, 0, 0.22)", "distance_to_the_next_conduction_band_eV": 0.44, "hole_mass_mₑ": 0.34, "hole_masses_by_direction_mₑ": {"along b": 0.19, "along [10−1]": 0.37, "at 14° from [101]": 1.0}, "hole_density_of_states_mass_mₑ": 1.3, "effective_density_of_valence_states_at_300_K_per_cm3": 3.9e+19, "valence_top_at": "near k = (0.2, 0.08, −0.3)", "distance_to_the_next_valence_band_eV": 0.17}, "structure": {"cell": {"a": 8.241, "b": 4.299, "c": 10.597, "beta": 107.06}, "sites": [["Y", "2e", 0.2138, 0.25, 0.178], ["Au", "2e", 0.6172, 0.25, 0.5998], ["Sn", "2e", 0.8076, 0.25, 0.2974], ["Te", "2e", 0.0759, 0.25, 0.8714], ["Te", "2e", 0.2034, 0.25, 0.4684], ["Te", "2e", 0.5314, 0.25, 0.8285]], "relaxed_in": "r²SCAN+rVV10", "starting_structure": "a calculated one from the Open Quantum Materials Database"}, "ground_state": {"method": "r²SCAN+rVV10", "program": "our DFT code", "energy_above_hull_meV_per_atom": 74, "magnetic_order": "none"}, "repeats": [{"of": "a calculation of effective masses", "report": ["Carrier masses, on the structure that our DFT code relaxed, by BoltzTraP2 on VASP's bands in r²SCAN+rVV10 without spin–orbit coupling, whose gap is 0.61 eV. They are averaged over the carriers in all of a band edge's valleys at 300 K, with one relaxation time. Below, k is in the reciprocal axes of the conventional cell.", "Electrons, whose edge lies at a point near k = (0.1, 0, 0.22): 0.24 mₑ at 19° from a, 0.35 along b and 1.63 at 19° from the normal to the ab plane, with a harmonic mean of 0.39. Their band comes within 0.02 eV of that edge at Γ. Their density-of-states mass, with all bands and valleys, is 0.79 mₑ. At the edge's own wavevector, the next band lies 0.61 eV higher. Among the states within 0.1 eV of the edge, that vertical distance falls to about 0.44 eV.", "Holes, whose edge lies at a point near k = (0.2, 0.08, −0.3): 0.19 mₑ along b, 0.37 along [10−1] and 0.99 at 14° from [101], with a harmonic mean of 0.34. Their density-of-states mass, with all bands and valleys, is 1.33 mₑ. At the edge's own wavevector, the next band lies 0.49 eV lower. Among the states within 0.1 eV of the edge, that vertical distance falls to about 0.17 eV.", "Each run chooses its own uniform k-mesh, which here has 140 points, so part of any difference from another run may be the mesh's."], "run_times": {"this_calculation": ["BoltzTraP2, band interpolation and Boltzmann transport (12 atoms, 5 bands, 798 irreducible k-points): 21 s on 4 vCPUs (AMD EPYC)."]}}], "notes_on_the_results": {"notes": ["The conduction band comes within 0.02 eV of its bottom at Γ too.", "HSE06 puts a band edge in another valley, so the masses may differ from these."]}, "run_times": {"this_property": ["Our DFT code, r²SCAN+rVV10 single point with band energies, 6 runs (12 atoms, 60 k-points): from 6 s (bands at 44 k-points) to 29 s (bands at 269 k-points) on 16 vCPUs, summing to 1.9 min.", "Our DFT code, r²SCAN+rVV10 single point with band energies (12 atoms, 60 k-points, bands at 2 k-points): 53 s on 4 vCPUs (Intel Xeon).", "BoltzTraP2, band interpolation and Boltzmann transport (12 atoms, 5 bands, 798 irreducible k-points): 21 s on 4 vCPUs (AMD EPYC).", "Together these used 36 vCPU-minutes."]}}